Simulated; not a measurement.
{"formula": "Li4FeNbTe2O12", "space_group": "P1", "property": "electric field gradients and quadrupole couplings", "method": {"name": "r²SCAN+U (U = 2.5 eV on Fe)", "program": "dft", "known_error": "In our tests on 74 crystals, none a known magnet or with a U, 83 quadrupole couplings lay typically 10% from the measured ones, but small ones can be far off, and in four salts with nearly degenerate d orbitals Fe's Mössbauer splittings were mostly 1.6 to 3 times too large."}, "notes": ["The gradients are for atoms at rest. Vzz is the tensor's principal value of largest size. A coupling is the size of eQVzz/h, for the isotope's tabulated quadrupole moment Q (Stone, IAEA, INDC(NDS)-0833, 2021). A site's number counts its element's sites in the structure's order.", "Spin–orbit coupling is left out, which can move the gradients at and beside Te. In our tests it moved some heavy elements' by next to nothing, and Bi's in Bi₂Se₃ by over half.", "The gradients are those of the magnetic state, whose order, uneven filling of the orbitals or slight distortion can give a site a gradient or an asymmetry that the structure's symmetry forbids. Where it makes a site's atoms differ, the largest is given. An NQR line leaves out the hyperfine field of that order, which would split it.", "The remaining notes are on the crystal's structure and ground state.", "In our tests on oxides, the gap in r²SCAN with a U missed measured ones by 0.5 eV on average, and was about as often too wide as too narrow.", "r²SCAN+U can choose the wrong magnetic order, or give one to a crystal that really has none."], "caution": "Some of these results are doubtful; see the notes after them.", "values": {"sites": {"Li1": {"Vzz_1e21_V_per_m2": 0.156, "asymmetry": 0.7, "isotope": "7Li", "quadrupole_coupling_size_MHz": 0.151, "highest_NQR_line_MHz": 0.081}, "Li2": {"Vzz_1e21_V_per_m2": -0.084, "asymmetry": 0.51, "isotope": "7Li", "quadrupole_coupling_size_MHz": 0.082, "highest_NQR_line_MHz": 0.043}, "Li3": {"Vzz_1e21_V_per_m2": 0.2, "asymmetry": 0.43, "isotope": "7Li", "quadrupole_coupling_size_MHz": 0.197, "highest_NQR_line_MHz": 0.102}, "Li4": {"Vzz_1e21_V_per_m2": 0.14, "asymmetry": 0.85, "isotope": "7Li", "quadrupole_coupling_size_MHz": 0.135, "highest_NQR_line_MHz": 0.075}, "Fe": {"Vzz_1e21_V_per_m2": 1.78, "asymmetry": 0.31}, "Nb": {"Vzz_1e21_V_per_m2": -2.2, "asymmetry": 0.61, "Vzz_axis": "towards a neighbouring O", "isotope": "93Nb", "quadrupole_coupling_size_MHz": 17.1, "highest_NQR_line_MHz": 2.75}, "Te1": {"Vzz_1e21_V_per_m2": -13.8, "asymmetry": 0.16}, "Te2": {"Vzz_1e21_V_per_m2": 13.5, "asymmetry": 0.21}, "O1": {"Vzz_1e21_V_per_m2": 13.5, "asymmetry": 0.16, "isotope": "17O", "quadrupole_coupling_size_MHz": 8.38, "highest_NQR_line_MHz": 2.5}, "O2": {"Vzz_1e21_V_per_m2": 9.41, "asymmetry": 0.08, "isotope": "17O", "quadrupole_coupling_size_MHz": 5.83, "highest_NQR_line_MHz": 1.75}, "O3": {"Vzz_1e21_V_per_m2": 12.3, "asymmetry": 0.2, "isotope": "17O", "quadrupole_coupling_size_MHz": 7.59, "highest_NQR_line_MHz": 2.26}, "O4": {"Vzz_1e21_V_per_m2": 12.7, "asymmetry": 0.13, "isotope": "17O", "quadrupole_coupling_size_MHz": 7.89, "highest_NQR_line_MHz": 2.36}, "O5": {"Vzz_1e21_V_per_m2": 10.7, "asymmetry": 0.15, "isotope": "17O", "quadrupole_coupling_size_MHz": 6.6, "highest_NQR_line_MHz": 1.97}, "O6": {"Vzz_1e21_V_per_m2": 10.1, "asymmetry": 0.11, "isotope": "17O", "quadrupole_coupling_size_MHz": 6.24, "highest_NQR_line_MHz": 1.87}, "O7": {"Vzz_1e21_V_per_m2": 8.53, "asymmetry": 0.13, "isotope": "17O", "quadrupole_coupling_size_MHz": 5.28, "highest_NQR_line_MHz": 1.58}, "O8": {"Vzz_1e21_V_per_m2": 12.4, "asymmetry": 0.18, "isotope": "17O", "quadrupole_coupling_size_MHz": 7.68, "highest_NQR_line_MHz": 2.29}, "O9": {"Vzz_1e21_V_per_m2": 10.3, "asymmetry": 0.15, "isotope": "17O", "quadrupole_coupling_size_MHz": 6.35, "highest_NQR_line_MHz": 1.9}, "O10": {"Vzz_1e21_V_per_m2": 13.0, "asymmetry": 0.08, "isotope": "17O", "quadrupole_coupling_size_MHz": 8.06, "highest_NQR_line_MHz": 2.41}, "O11": {"Vzz_1e21_V_per_m2": 11.4, "asymmetry": 0.15, "isotope": "17O", "quadrupole_coupling_size_MHz": 7.08, "highest_NQR_line_MHz": 2.12}, "O12": {"Vzz_1e21_V_per_m2": 14.1, "asymmetry": 0.18, "isotope": "17O", "quadrupole_coupling_size_MHz": 8.71, "highest_NQR_line_MHz": 2.6}}}, "structure": {"cell": {"a": 5.09, "b": 5.394, "c": 7.419, "alpha": 85.56, "beta": 89.89, "gamma": 89.93}, "sites": [["Li", "1a", 0, 0, 0], ["Li", "1a", 0.0044, 0.0303, 0.5373], ["Li", "1a", 0.5013, 0.3637, 0.9437], ["Li", "1a", 0.5076, 0.4785, 0.5261], ["Fe", "1a", 0.0031, 0.4442, 0.7315], ["Nb", "1a", 0.5035, 0.9204, 0.2369], ["Te", "1a", 0.0039, 0.4284, 0.2288], ["Te", "1a", 0.4997, 0.9219, 0.7334], ["O", "1a", 0.1286, 0.4082, 0.9893], ["O", "1a", 0.1884, 0.1119, 0.2891], ["O", "1a", 0.2001, 0.7447, 0.6587], ["O", "1a", 0.3151, 0.2241, 0.6688], ["O", "1a", 0.3181, 0.603, 0.2936], ["O", "1a", 0.3774, 0.9294, 0.98], ["O", "1a", 0.6313, 0.9142, 0.4824], ["O", "1a", 0.6694, 0.6089, 0.7825], ["O", "1a", 0.704, 0.2296, 0.16], ["O", "1a", 0.8045, 0.1045, 0.7866], ["O", "1a", 0.8238, 0.7342, 0.1628], ["O", "1a", 0.8786, 0.4073, 0.4686]], "relaxed_in": "r²SCAN+U (U = 2.5 eV on Fe)", "starting_structure": "a calculated one from the Alexandria database"}, "ground_state": {"method": "r²SCAN+U", "program": "dft", "energy_above_hull_meV_per_atom": 13, "magnetic_order": "antiferromagnetic"}, "notes_on_the_results": {"notes": ["By Löwdin's projections, Nb's d orbitals hold 2.99 electrons, and dxy + dx²−y² − (dxz + dyz)/2 − dz² is −0.02, with z along the axis of Vzz. These counts move charge from anions to cations, so they compare only between sites with like neighbours, and to about 0.03 electron. A positive imbalance makes Vzz more positive, but uneven p orbitals, which aren't counted, often outweigh it.", "Where the asymmetry is near 1, Vzz's sign and axis say little.", "The remaining notes are on the crystal's structure and ground state.", "The crystal's relaxation moved far from the starting structure."]}, "run_times": {"this_property": ["r²SCAN+U single point with electric field gradients (40 atoms, 96 k-points, spin-polarised): 96 s on 16 vCPUs (AMD EPYC).", "r²SCAN+U single point (40 atoms, 96 k-points, spin-polarised): 3.6 min on 16 vCPUs (Intel Xeon).", "Together these used 83 vCPU-minutes."]}}